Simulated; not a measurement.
{"formula": "ScTiNb", "space_group": "P4/nmm", "property": "orbital make-up of the electronic states", "method": {"name": "r²SCAN, with Löwdin's projections of the states", "program": "our DFT code", "known_error": "In our tests on 61 crystals, our DFT code and VASP agreed within 0.05 eV on a centre and 1 point on a share nine times in ten, but another choice of orbitals often changes a share by 10 to 60% of itself, and typically moves a centre by 0.1 eV, or by 0.3 for an early metal's d and 0.7 for a metal's p."}, "notes": ["Our DFT code projects the states on free atoms' orbitals, made orthogonal by Löwdin's method, and our own script averages over energy, so counts and shares are approximate.", "A shell's centre is the mean energy of the middle 80% of its filled states, over all its element's atoms, and its marks are the means around their 10% and 90% points. Its count includes its share of the bonds, so a formally empty shell has one too.", "Energies are from the Fermi level, and states are counted down to −17 eV. A shell may have gaps between its marks, so its centre is a mean and needn't be a level. Weight in a distant band can pull a mark far out, and the centre too.", "Densities of states are of both spins, and are converged to about 5%, except beside narrow peaks and in dips. Those at the Fermi level are averaged over about 0.1 eV, so beside a steep edge they take in its tail.", "The rest of the states lies in shells that aren't named, such as most elements' outer s, or in no orbital, as between the atoms. Most metals' empty p shells aren't projected on, so their neighbours' counts and shares take in part of that weight.", "The d shell of Sc is wide enough to take in part of the neighbours' states, so its weight in the filled states and at the Fermi level can be too high.", "The remaining notes are on the crystal's structure and ground state.", "r²SCAN can give a metal moments that are too large, or that the real one lacks, and can choose the wrong order."], "caution": "The crystal's structure or ground state is in some doubt; see the notes after the results.", "structure": {"origin_choice": 2, "cell": {"a": 3.35, "c": 10.865}, "sites": [["Sc", "2c", 0.25, 0.25, 0.1123], ["Ti", "2c", 0.25, 0.25, 0.713], ["Nb", "2c", 0.25, 0.25, 0.4274]], "relaxed_in": "r²SCAN", "starting_structure": "a calculated one from the Alexandria database"}, "values": {"filled_shells": {"Sc 3d": {"electrons_per_atom": 1.8, "centre_eV": -0.86, "lower_mark_eV": -2.2, "upper_mark_eV": -0.2}, "Ti 3d": {"electrons_per_atom": 2.8, "centre_eV": -1.05, "lower_mark_eV": -2.5, "upper_mark_eV": -0.2}, "Nb 4d": {"electrons_per_atom": 4.4, "centre_eV": -1.68, "lower_mark_eV": -3.1, "upper_mark_eV": -0.4}}, "states_at_the_fermi_level_per_eV_per_atom": 0.87, "mean_states_per_eV_per_atom_in_ranges_from_the_fermi_level": {"−1.5 to 0 eV": 1.41, "−0.3 to 0 eV": 1.38, "0 to 0.3 eV": 1.01, "0 to 1.5 eV": 1.2}, "shares_at_the_fermi_level_percent": {"Ti 3d": 36, "Nb 4d": 24, "Sc 3d": 24, "the rest": 16}, "states_at_the_fermi_level_per_eV_per_atom_of_its_element": {"Sc 3d": 0.62, "Ti 3d": 0.94, "Nb 4d": 0.64}}, "ground_state": {"method": "r²SCAN", "program": "our DFT code", "energy_above_hull_meV_per_atom": 62, "magnetic_order": "antiferromagnetic"}, "notes_on_the_results": {"notes": ["Within 1.5 eV of the Fermi level the density of states, per eV and atom and averaged over about 0.1 eV, is highest (1.90) at −0.35 eV. It stays above half of that from −1.43 to −0.03 eV. Within 1.5 eV of the Fermi level it is lowest (0.74) at the lower end of that range.", "The remaining notes are on the crystal's structure and ground state.", "In its magnetic order, a distortion strains the crystal by up to 0.4%, which is averaged out in the structure that is given."]}, "run_times": {"this_property": ["Our DFT code, r²SCAN single point with density of states (12 atoms, 256 k-points, 1,176-point k-mesh for the density of states, spin-polarised): 62 s on 16 vCPUs (AMD EPYC)."]}}